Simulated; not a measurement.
{"formula": "ZnNiPtO4", "space_group": "Imma", "property": "phonon spectrum", "method": {"name": "harmonic phonons by finite displacements in r²SCAN+U", "program": "The DFT code for the forces and phonopy 4.13 for the interpolation, with our own scripts for the force constants and sums", "known_error": "In our tests of r²SCAN on magnetic insulators, mostly with a U, the highest optical frequency at Γ, without any longitudinal shift, was typically 1% from the measured one and at worst 35% (17 crystals), and the entropy, which lacks the spins' part, up to 22% too low (4)."}, "notes": ["The force constants are from frozen waves at 5 distinct wavevectors, on a superlattice that is at least 11 Å across.", "The LO–TO splitting is from Born charges and ε∞ found by perturbation theory with PBEsol+U, on the crystal as relaxed in PBEsol+U, with a U of 6.2 eV on Ni, so the longitudinal modes and the highest frequency are less sure than the rest.", "The optical frequencies at Γ are without the shift of the longitudinal modes.", "The sums over the modes are given whether or not the crystal survives to each temperature, and leave out anharmonicity, thermal expansion and the spins' part.", "An instability between the calculated wavevectors could be missed, as could a weak one to a uniform strain.", "The Debye temperature is that of a Debye spectrum with the same mean frequency, and can lie far from the usual one, which rests on the sound waves.", "The dispersion's lines are in the reciprocal axes of the conventional cell, and run from Γ up to the wave that doubles the primitive cell. A point with * is interpolated, which is least sure for the lowest branches, and can make a real mode imaginary. At ζ = 0 the longitudinal modes have their shift for that direction.", "Wavevectors q are in the reciprocal axes of the conventional cell.", "The values leave out spin–orbit coupling.", "The remaining notes are on the crystal's structure and ground state.", "In our tests on oxides of divalent Mn or Ni, the gap in r²SCAN with a U was mostly too narrow, by up to 1.8 eV.", "r²SCAN+U can choose the wrong magnetic order, or give one to a crystal that really has none."], "values": {"has_imaginary_modes": false, "highest_frequency_cm-1": 660, "optical_frequencies_at_gamma_cm-1": [141, 142, 150, 152, 156, 161, 163, 166, 170, 221, 232, 252, 275, 286, 314, 326, 329, 350, 419, 440, 451, 459, 471, 484, 492, 505, 529, 538, 543, 546, 548, 570, 579, 581, 595, 595, 615, 629, 637], "highest_longitudinal_frequency_at_gamma_cm-1": 658, "frequencies_at_zone_boundary_cm-1": {"q = (1/2, 0, 1/2)": [67, 74, 118, 120, 132, 142, 148, 164, 169, 173, 183, 197, 207, 247, 250, 260, 267, 297, 344, 363, 386, 424, 427, 451, 458, 477, 477, 486, 509, 539, 540, 541, 553, 560, 569, 577, 582, 589, 595, 610, 630, 660], "q = (0, 1/2, 1/2)": [83, 92, 101, 103, 136, 150, 153, 161, 162, 180, 191, 194, 214, 217, 220, 246, 257, 319, 344, 379, 390, 400, 411, 433, 465, 476, 491, 503, 511, 512, 513, 523, 550, 570, 579, 583, 605, 611, 614, 630, 635, 648], "q = (0, 0, 1)": [98, 109, 109, 112, 131, 142, 160, 164, 176, 179, 179, 187, 210, 219, 219, 270, 277, 301, 358, 365, 377, 415, 437, 439, 442, 470, 478, 499, 500, 533, 540, 543, 552, 569, 569, 576, 582, 587, 604, 617, 636, 639], "q = (1/2, 1/2, 0)": [104, 104, 116, 116, 142, 142, 159, 159, 176, 176, 192, 192, 222, 222, 232, 232, 272, 272, 373, 373, 409, 409, 422, 422, 466, 466, 493, 493, 524, 524, 536, 536, 542, 542, 582, 582, 603, 603, 616, 616, 629, 629]}, "dispersion_cm-1": {"(ζ, 0, 0)": {"ζ = 0": [0, 0, 0, 142, 150, 152, 156, 161, 163, 164, 166, 170, 221, 232, 262, 275, 286, 314, 326, 329, 350, 431, 440, 451, 471, 481, 484, 492, 505, 529, 538, 543, 546, 548, 570, 579, 595, 595, 615, 627, 629, 637], "ζ = 1/2*": [71, 82, 116, 126, 136, 144, 153, 161, 168, 172, 174, 200, 200, 248, 258, 261, 268, 292, 342, 363, 387, 424, 437, 439, 459, 474, 481, 495, 510, 539, 539, 543, 545, 563, 569, 574, 577, 589, 609, 613, 625, 651], "ζ = 1": [98, 109, 109, 112, 131, 142, 160, 164, 176, 179, 179, 187, 210, 219, 219, 270, 277, 301, 358, 365, 377, 415, 437, 439, 442, 470, 478, 499, 500, 533, 540, 543, 552, 569, 569, 576, 582, 587, 604, 617, 636, 639]}, "(0, ζ, 0)": {"ζ = 0": [0, 0, 0, 142, 142, 150, 152, 156, 161, 163, 170, 171, 221, 232, 252, 275, 286, 314, 326, 329, 350, 419, 440, 451, 459, 471, 484, 497, 505, 529, 538, 543, 548, 570, 579, 581, 591, 595, 615, 629, 637, 641], "ζ = 1/2*": [73, 87, 116, 125, 137, 147, 148, 160, 162, 163, 178, 204, 213, 223, 237, 239, 252, 317, 343, 377, 394, 394, 416, 432, 464, 478, 493, 507, 507, 508, 516, 541, 553, 566, 580, 582, 584, 616, 623, 630, 634, 640], "ζ = 1": [98, 109, 109, 112, 131, 142, 160, 164, 176, 179, 179, 187, 210, 219, 219, 270, 277, 301, 358, 365, 377, 415, 437, 439, 442, 470, 478, 499, 500, 533, 540, 543, 552, 569, 569, 576, 582, 587, 604, 617, 636, 639]}, "(0, 0, ζ)": {"ζ = 0": [0, 0, 0, 142, 142, 150, 152, 156, 161, 166, 170, 171, 224, 232, 252, 278, 286, 314, 326, 335, 350, 419, 440, 459, 459, 471, 484, 492, 505, 538, 543, 546, 548, 564, 570, 579, 581, 595, 610, 615, 637, 658], "ζ = 1/2*": [58, 59, 99, 120, 141, 145, 153, 157, 166, 166, 174, 180, 223, 229, 238, 271, 282, 320, 336, 344, 363, 415, 447, 451, 451, 459, 489, 492, 502, 538, 539, 545, 550, 555, 556, 578, 591, 605, 608, 611, 637, 653], "ζ = 1": [98, 109, 109, 112, 131, 142, 160, 164, 176, 179, 179, 187, 210, 219, 219, 270, 277, 301, 358, 365, 377, 415, 437, 439, 442, 470, 478, 499, 500, 533, 540, 543, 552, 569, 569, 576, 582, 587, 604, 617, 636, 639]}}, "density_of_states": {"bin_width_cm-1": 40, "percent_of_modes": [0, 2, 5, 11, 10, 6, 6, 2, 3, 4, 5, 7, 7, 11, 8, 9, 2]}, "mean_frequency_cm-1": 370, "mean_frequency_by_element_cm-1": {"Zn": 179, "Ni": 240, "Pt": 206, "O": 492}, "debye_temperature_of_the_mean_frequency_K": 711, "widest_gap_cm-1": 0, "zero_point_energy_meV_per_atom": 68.9, "vibrational_free_energy_meV_per_atom": {"50 K": 69, "100 K": 67, "200 K": 59, "298 K": 44, "600 K": -38, "1000 K": -202}, "vibrational_entropy_J_per_K_mol_atoms": {"50 K": 1.0, "100 K": 4.2, "200 K": 11.5, "298 K": 18.1, "600 K": 33.0, "1000 K": 45.1}, "isochoric_heat_capacity_J_per_K_mol_atoms": {"50 K": 2.5, "100 K": 7.1, "200 K": 14.5, "298 K": 18.7, "600 K": 23.1, "1000 K": 24.2}, "isochoric_specific_heat_at_298_K_J_per_g_K": 0.342, "mean_on_site_force_constant_N_per_m": {"Zn": 152, "Ni": 231, "Pt": 704, "O": 242}, "rms_displacement_along_one_axis_at_298_K_Å": {"Zn": 0.076, "Ni": 0.066, "Pt": 0.052, "O": 0.07}, "rms_displacement_along_one_axis_at_0_K_Å": {"Zn": 0.041, "Ni": 0.038, "Pt": 0.025, "O": 0.05}, "rms_displacement_by_axis_at_298_K_Å": {"Zn": {"a": 0.084, "b": 0.069, "c": 0.074}, "Ni": {"a": 0.067, "b": 0.065, "c": 0.066}, "Pt": {"a": 0.056, "b": 0.047, "c": 0.053}, "O": {"a": 0.073, "b": 0.067, "c": 0.071}}}, "structure": {"cell": {"a": 5.863, "b": 6.121, "c": 8.557}, "sites": [["Zn", "4e", 0, 0.25, 0.6457], ["Ni", "4c", 0.25, 0.25, 0.25], ["Pt", "4a", 0, 0, 0], ["O", "8h", 0, 0.0196, 0.2359], ["O", "8i", 0.2276, 0.25, 0.0036]], "relaxed_in": "r²SCAN+U (U = 2.4 eV on Ni)", "starting_structure": "a calculated one from the Alexandria database"}, "ground_state": {"method": "r²SCAN+U", "program": "dft", "energy_above_hull_meV_per_atom": 0, "magnetic_order": "antiferromagnetic"}, "notes_on_the_results": {"notes": ["The zone's boundary is listed only where a wave doubles the cell. The softest mode there has 63% of its kinetic energy on Pt, 16% on O and 12% on Zn.", "The spectrum has no gap wider than 6 cm⁻¹.", "The forces are those of its calculated antiferromagnetic order at 0 K."]}, "run_times": {"this_property": ["r²SCAN+U single point, 65 runs (spin-polarised): from 37 s (28 atoms, 108 k-points) to 3.2 min (56 atoms, 54 k-points) on 16 vCPUs, summing to 2.0 h.", "PBEsol+U single point (28 atoms, 36 k-points, spin-polarised): 20 s on 4 vCPUs (AMD EPYC).", "PBEsol+U single point, 2 runs (28 atoms, spin-polarised): 23 s (144 k-points) and 24 s (192 k-points) on 16 vCPUs (AMD EPYC).", "PBEsol+U relaxation (28 atoms, 72 k-points, spin-polarised, 5 steps): 21 s on 16 vCPUs (AMD EPYC).", "PBEsol+U single point with band energies, 2 runs (28 atoms, 144 k-points, spin-polarised): 23 s (bands at 15 k-points) and 62 s (bands at 108 k-points) on 16 vCPUs (AMD EPYC).", "PBEsol+U DFPT permittivity and Born charges with their ground state (28 atoms, 72 k-points, further k-points of its own for the field's response, spin-polarised): 2.7 min on 16 vCPUs (AMD EPYC).", "phonopy, phonon spectrum and thermal properties from given force constants (14 atoms): 5 s on 4 vCPUs (AMD EPYC).", "phonopy, phonon density of states from given force constants (14 atoms): 3 s on 4 vCPUs (AMD EPYC).", "phonopy, phonon dispersion from given force constants (14 atoms): 2 s on 4 vCPUs (AMD EPYC).", "Together these used 34 vCPU-hours."]}}